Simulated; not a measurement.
{"formula": "Ni4B2S6O25", "space_group": "P-3", "property": "electric field gradients and quadrupole couplings", "method": {"name": "r²SCAN+U (U = 2.4 eV on Ni)", "program": "our DFT code", "known_error": "In our tests on 74 crystals, none a known magnet or with a U, 83 quadrupole couplings lay typically 10% from the measured ones, but small ones can be far off, and in four salts with nearly degenerate d orbitals Fe's Mössbauer splittings were mostly 1.6 to 3 times too large."}, "notes": ["The gradients are for atoms at rest. Vzz is the tensor's principal value of largest size. A coupling is the size of eQVzz/h, for the isotope's tabulated quadrupole moment Q (Stone, IAEA, INDC(NDS)-0833, 2021). A site's number counts its element's sites in the structure's order.", "The gradients are those of the magnetic state, whose order, uneven filling of the orbitals or slight distortion can give a site a gradient or an asymmetry that the structure's symmetry forbids. Where it makes a site's atoms differ, the largest is given. An NQR line leaves out the hyperfine field of that order, which would split it.", "The remaining notes are on the crystal's structure and ground state.", "In our tests on oxides of divalent Mn or Ni, the gap in r²SCAN with a U was mostly too narrow, by up to 1.8 eV.", "r²SCAN+U can choose the wrong magnetic order, or give one to a crystal that really has none."], "caution": "Some of these results are doubtful; see the notes after them.", "values": {"sites": {"Ni1": {"Vzz_1e21_V_per_m2": 0.18, "asymmetry": 0.0, "isotope": "61Ni", "quadrupole_coupling_size_MHz": 0.704, "highest_NQR_line_MHz": 0.352}, "Ni2": {"Vzz_1e21_V_per_m2": 0.24, "asymmetry": 0.0, "isotope": "61Ni", "quadrupole_coupling_size_MHz": 0.925, "highest_NQR_line_MHz": 0.463}, "B": {"Vzz_1e21_V_per_m2": -0.92, "asymmetry": 0.0, "Vzz_axis": "along c (towards a neighbouring O)", "isotope": "11B", "quadrupole_coupling_size_MHz": 0.902, "highest_NQR_line_MHz": 0.451}, "S": {"Vzz_1e21_V_per_m2": 2.27, "asymmetry": 0.7, "isotope": "33S", "quadrupole_coupling_size_MHz": 3.82, "highest_NQR_line_MHz": 2.06}, "O1": {"Vzz_1e21_V_per_m2": 13.5, "asymmetry": 0.0, "isotope": "17O", "quadrupole_coupling_size_MHz": 8.38, "highest_NQR_line_MHz": 2.51}, "O2": {"Vzz_1e21_V_per_m2": 16.2, "asymmetry": 0.45, "isotope": "17O", "quadrupole_coupling_size_MHz": 10.0, "highest_NQR_line_MHz": 2.9}, "O3": {"Vzz_1e21_V_per_m2": 14.2, "asymmetry": 0.3, "isotope": "17O", "quadrupole_coupling_size_MHz": 8.76, "highest_NQR_line_MHz": 2.58}, "O4": {"Vzz_1e21_V_per_m2": 14.4, "asymmetry": 0.1, "isotope": "17O", "quadrupole_coupling_size_MHz": 8.89, "highest_NQR_line_MHz": 2.66}, "O5": {"Vzz_1e21_V_per_m2": 14.3, "asymmetry": 0.19, "isotope": "17O", "quadrupole_coupling_size_MHz": 8.83, "highest_NQR_line_MHz": 2.63}}}, "structure": {"cell": {"a": 7.945, "c": 7.464}, "sites": [["Ni", "2d", "1/3", "2/3", 0.0503], ["Ni", "2d", "1/3", "2/3", 0.4425], ["B", "2c", 0, 0, 0.1803], ["S", "6g", 0.0432, 0.3545, 0.7477], ["O", "1a", 0, 0, 0], ["O", "6g", 0.0593, 0.8648, 0.262], ["O", "6g", 0.117, 0.599, 0.2471], ["O", "6g", 0.1555, 0.429, 0.5844], ["O", "6g", 0.1593, 0.421, 0.9107]], "relaxed_in": "r²SCAN+U (U = 2.4 eV on Ni)", "starting_structure": "a calculated one from the Open Quantum Materials Database"}, "ground_state": {"method": "r²SCAN+U", "program": "our DFT code", "energy_above_hull_meV_per_atom": 0, "magnetic_order": "ferromagnetic", "kind_of_order_is_decided_in_this_method": false}, "notes_on_the_results": {"notes": ["By Löwdin's projections, B's p orbital along the axis of Vzz holds 0.59 electrons, and the two across it 0.56 each on average. These counts move charge from anions to cations, so they compare only between sites with like neighbours, and to about 0.03 electron. In our tests an imbalance of under 0.2 electron followed the gradient poorly.", "The gradient at Ni1 and Ni2 is less sure than the known error says. In our repeats of gradients over 0.3 × 10²¹ V/m² that passed our other checks, our DFT code's and VASP's sizes differed by over a quarter at 17 of 48 sites of Ni and 12 of 44 of Ir, against 4% of all others.", "The remaining notes are on the crystal's structure and ground state.", "The magnetic order is undecided, since the lowest states are too close to rank with confidence."]}, "run_times": {"this_property": ["Our DFT code, r²SCAN+U single point with electric field gradients (37 atoms, 150 k-points, spin-polarised): 58 s on 16 vCPUs (AMD EPYC).", "Our DFT code, r²SCAN+U single point (37 atoms, 150 k-points, spin-polarised): 87 s on 16 vCPUs (AMD EPYC).", "Together these used 39 vCPU-minutes."]}}